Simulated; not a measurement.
{"formula": "ZrTeS2", "space_group": "P2_1/m", "property": "refractive index and optical absorption", "method": {"name": "r²SCAN+rVV10 by independent particles, moved to HSE06's gap, without excitons, local fields, phonons or spin–orbit coupling", "program": "dft", "known_error": "In our tests on 54 crystals with direct gaps over 1.2 eV, it missed the refractive index measured below the gap by 3% on average, while Abbe numbers were about a quarter too high, and absorption near the edge was often only half the measured."}, "notes": ["Coordinates of k are in the reciprocal axes of the conventional cell."], "caution": "Some of these results are doubtful; see the notes after them.", "values": {"refractive_index_at_long_wavelengths": 3.57, "electronic_permittivity": 13.2, "refractive_index_at_589_nm": 4.57, "refractive_index_at_589_nm_by_polarisation": {"along b": 3.1, "nearly perpendicular to the ab plane": 3.29, "at 4° from a": 7.31}, "birefringence_at_long_wavelengths": 1.626, "birefringence_at_589_nm": 4.215, "abbe_number": null, "onset_of_direct_absorption_at_1_per_μm_eV": 1.07, "onset_above_band_gap_eV": 0.5, "onset_of_direct_absorption_at_10_per_μm_eV": 1.63, "direct_absorption_at_589_nm_per_μm": 36, "efficiency_of_an_ideal_solar_cell_0.5_μm_thick_by_direct_absorption_percent": 12.4}, "structure": {"cell": {"a": 5.141, "b": 3.771, "c": 9.831, "beta": 101.83}, "sites": [["Zr", "2e", 0.1925, 0.25, 0.356], ["Te", "2e", 0.6502, 0.25, 0.8487], ["S", "2e", 0.0954, 0.25, 0.7888], ["S", "2e", 0.7281, 0.25, 0.4548]], "relaxed_in": "r²SCAN+rVV10", "starting_structure": "a calculated one from the Open Quantum Materials Database"}, "ground_state": {"method": "r²SCAN+rVV10", "program": "dft", "energy_above_hull_meV_per_atom": 68, "magnetic_order": "none"}, "notes_on_the_results": {"notes": ["Every transition is moved up by 0.43 eV, which makes the least direct gap 0.82 eV, as in HSE06. The band gap in HSE06 is 0.57 eV, and without phonons nothing is absorbed between the two.", "The transition across r²SCAN+rVV10's least direct gap, at a point near k = (0.5, 0, −0.25), is forbidden or nearly so: its Kane energy 2|p|²/m is under 0.01 eV. The first transition at that point whose mean Kane energy is 1 eV or more lies 0.58 eV higher.", "Some polarisation reaches 1 per μm at 1.03 eV, and at 1.83 eV all of them do, a spread of 0.80 eV. The first polarisation lies along b and the last nearly perpendicular to the ab plane, 90° apart.", "Up to 8 eV, the mean ε₂, smoothed by 0.1 eV, has peaks of 18 at 2.1 eV and 12 at 4.2 eV.", "Light of 589 nm lies above the direct gap, so the index there is the real part of a complex one, which we haven't tested and which can change fast with the wavelength. The mean index doesn't rise from 656 nm to 486, where it is 4.26 and 3.10, so it has no Abbe number.", "The mean indices, the absorption, its onsets and the efficiency are from n and k averaged over the three principal polarisations, whose permittivities are the eigenvalues of the complex tensor. The electronic permittivity is the mean of those eigenvalues in the static limit, and so needn't be the mean index squared. At 589 nm the three polarisations have indices of 3.10, 3.29 and 7.31, and coefficients 4πk/λ of 8.9, 3.8 and 95 per μm. The onsets that are given for single polarisations are for linear ones, which needn't be these. Where the polarisations differ much, a real film or powder can be far from their mean, depending on its grains' size and orientation.", "Sunlight (AM1.5G) offers 63.9 mA/cm² above the band gap of 0.57 eV, of which a film 500 nm thick on a mirror, with no reflection at its front, absorbs 45.9 by direct transitions. With only the radiative loss of a perfect absorber with that gap, a film's efficiency would be 12.4%. That is as uncertain as the absorption near the edge.", "The shift exceeds the gap that it corrects, so the strength of the absorption near the edge is uncertain. Local fields would lower the index and the absorption most for light polarised perpendicular to its layers. In our tests on four layered semiconductors, that index less the one within the layers was 0.2 to 0.6 too high, so a large birefringence may be half the real one, and a small one many times too small or of the wrong sign. If p, d or f levels of Te form a band edge, spin–orbit coupling mixes them, which can brighten a weak or forbidden transition, though not one that parity forbids, and can shrink the spread between polarisations.", "The onsets share the error of HSE06's gap. In our tests on 27 semiconductors to which it gave under 1 eV, HSE06 missed the measured gap by 0.2 eV on average.", "The remaining notes are on the crystal's structure and ground state.", "In r²SCAN+rVV10, a gap as narrow as this crystal's is often half the real one, or less."]}, "run_times": {"this_property": ["HSE06 single point with band energies, 3 runs (8 atoms, 105 k-points): from 20 s (bands at 6 k-points) to 25 s (bands at 14 k-points) on 16 vCPUs (AMD EPYC), summing to 70 s.", "r²SCAN+rVV10 single point with independent-particle optics (8 atoms, 180 k-points, 90-point k-mesh for the optics, 86 bands, k·p interpolation between the k-points): 44 s on 4 vCPUs (AMD EPYC).", "r²SCAN+rVV10 single point with independent-particle optics (8 atoms, 180 k-points, 1 k-point for the optics, 21 empty bands): 24 s on 4 vCPUs (AMD EPYC).", "Together these used 23 vCPU-minutes."]}}